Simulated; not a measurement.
{"formula": "La7Co2Zn2", "space_group": "Cmmm", "property": "electric field gradients and quadrupole couplings", "method": {"name": "r²SCAN", "program": "dft", "known_error": "In our tests on 74 crystals, 83 quadrupole couplings of various elements lay typically 10% from the measured ones, and within 25% four times in five, though small ones can be far off."}, "notes": ["The gradients are for atoms at rest. Vzz is the tensor's principal value of largest size. A coupling is the size of eQVzz/h, for the isotope's tabulated quadrupole moment Q (Stone, IAEA, INDC(NDS)-0833, 2021). A site's number counts its element's sites in the structure's order.", "At La1, La2, La3 and Zn, a coarser mesh of k-points may change the gradient by up to a quarter, or by 0.04 × 10²¹ V/m² where it is small.", "The remaining notes are on the crystal's structure and ground state.", "r²SCAN puts the magnetic metals Cr, Fe and Co too low in energy beside many of their compounds, so one that has been made can seem unstable, most of all where that element is among its competing phases."], "caution": "Some of these results are doubtful; see the notes after them.", "structure": {"cell": {"a": 7.843, "b": 11.525, "c": 7.047}, "sites": [["La", "2a", 0, 0, 0], ["La", "4l", 0, 0.5, 0.2513], ["La", "8m", 0.25, 0.25, 0.2529], ["Co", "4i", 0, 0.3, 0], ["Zn", "4h", 0.1557, 0, 0.5]], "relaxed_in": "r²SCAN", "starting_structure": "a calculated one from the Alexandria database"}, "values": {"sites": {"La1": {"Vzz_1e21_V_per_m2": 3.63, "asymmetry": 0.17, "isotope": "139La", "quadrupole_coupling_size_MHz": 18.1, "highest_NQR_line_MHz": 3.86}, "La2": {"Vzz_1e21_V_per_m2": -8.68, "asymmetry": 0.85, "isotope": "139La", "quadrupole_coupling_size_MHz": 43.2, "highest_NQR_line_MHz": 8.55}, "La3": {"Vzz_1e21_V_per_m2": -7.8, "asymmetry": 0.22, "isotope": "139La", "quadrupole_coupling_size_MHz": 38.8, "highest_NQR_line_MHz": 8.28}, "Co": {"Vzz_1e21_V_per_m2": -4.7, "asymmetry": 0.51, "Vzz_axis": "along b", "isotope": "59Co", "quadrupole_coupling_size_MHz": 47.7, "highest_NQR_line_MHz": 9.95}, "Zn": {"Vzz_1e21_V_per_m2": 2.3, "asymmetry": 0.01, "isotope": "67Zn", "quadrupole_coupling_size_MHz": 6.79, "highest_NQR_line_MHz": 2.04}}}, "ground_state": {"method": "r²SCAN", "program": "dft", "energy_above_hull_meV_per_atom": 108, "magnetic_order": "none"}, "notes_on_the_results": {"notes": ["By Löwdin's projections, Co's d orbitals hold 7.96 electrons, and dxy + dx²−y² − (dxz + dyz)/2 − dz² is 0.00, with z along the axis of Vzz. These counts move charge from anions to cations, so they compare only between sites with like neighbours, and to about 0.03 electron. A positive imbalance makes Vzz more positive, but uneven p orbitals, which aren't counted, often outweigh it.", "Where the asymmetry is near 1, Vzz's sign and axis say little."]}, "run_times": {"this_property": ["r²SCAN single point with electric field gradients, 2 runs (11 atoms): 27 s (300 k-points) and 50 s (576 k-points) on 16 vCPUs (Intel Xeon).", "r²SCAN single point (11 atoms, 300 k-points): 22 s on 16 vCPUs (Intel Xeon).", "Together these used 26 vCPU-minutes."]}}